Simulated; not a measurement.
{"formula": "ZrNb2C2", "space_group": "Immm", "property": "electric field gradients and quadrupole couplings", "method": {"name": "r²SCAN", "program": "dft", "known_error": "In our tests on 74 crystals, 83 quadrupole couplings of various elements lay typically 10% from the measured ones, and within 25% four times in five, though small ones can be far off."}, "notes": ["The gradients are for atoms at rest. Vzz is the tensor's principal value of largest size. A coupling is the size of eQVzz/h, for the isotope's tabulated quadrupole moment Q (Stone, IAEA, INDC(NDS)-0833, 2021)."], "caution": "Some of these results are doubtful; see the notes after them.", "structure": {"cell": {"a": 3.249, "b": 4.37, "c": 9.975}, "sites": [["Zr", "2a", 0, 0, 0], ["Nb", "4i", 0, 0, 0.3136], ["C", "4j", 0.5, 0, 0.1678]], "relaxed_in": "r²SCAN", "starting_structure": "a calculated one from the Alexandria database"}, "values": {"sites": {"Zr": {"Vzz_1e21_V_per_m2": 13.2, "asymmetry": 0.09, "isotope": "91Zr", "quadrupole_coupling_size_MHz": 56.2, "highest_NQR_line_MHz": 16.8}, "Nb": {"Vzz_1e21_V_per_m2": -11.6, "asymmetry": 0.42, "Vzz_axis": "along b (towards a neighbouring C)", "isotope": "93Nb", "quadrupole_coupling_size_MHz": 90.1, "highest_NQR_line_MHz": 14.8}, "C": {"Vzz_1e21_V_per_m2": -0.6, "asymmetry": 0.01}}}, "ground_state": {"method": "r²SCAN", "program": "dft", "energy_above_hull_meV_per_atom": 19, "magnetic_order": "none"}, "notes_on_the_results": {"notes": ["By Löwdin's projections, Nb's d orbitals hold 4.04 electrons, and dxy + dx²−y² − (dxz + dyz)/2 − dz² is +0.01, with z along the axis of Vzz. These counts move charge from anions to cations, so they compare only between sites with like neighbours, and to about 0.03 electron. A positive imbalance makes Vzz more positive, but uneven p orbitals, which aren't counted, often outweigh it.", "At Zr and C, a coarser mesh of k-points may change the gradient by up to a quarter, or by 0.04 × 10²¹ V/m² where it is small."]}, "run_times": {"this_property": ["r²SCAN single point with electric field gradients (5 atoms, 6,000 k-points): 10 s on 16 vCPUs (AMD EPYC).", "r²SCAN single point with electric field gradients (5 atoms, 2,560 k-points): 17 s on 4 vCPUs (AMD EPYC).", "r²SCAN single point (5 atoms, 1,296 k-points): 12 s on 4 vCPUs (AMD EPYC).", "Together these used 4.6 vCPU-minutes."]}}